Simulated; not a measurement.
{"formula": "C4H3NO3", "space_group": "P2_1/c", "property": "spin–orbit splittings at the band edges", "method": {"name": "r²SCAN with spin–orbit coupling", "program": "dft", "known_error": "In our tests on 11 semiconductors with no atom heavier than tellurium, r²SCAN's split-off energies were typically 5% under the measured ones (in Carrier and Wei, arXiv:cond-mat/0403409), while its gaps are usually too narrow, and its spin splittings have had only one test against measurement (Sakano et al., arXiv:1205.3005)."}, "notes": ["The bands, and so the gap, were made self-consistent with spin–orbit coupling, with no atom moved.", "The crystal has an inversion, which with time reversal keeps every level twofold, so no band's spins are split.", "Coordinates of k are in the reciprocal axes of the conventional cell.", "The remaining notes are on the crystal's structure and ground state.", "In a crystal of molecules, the gap in r²SCAN+rVV10 was typically 35 to 45% narrower than by G₀W₀ in our tests."], "structure": {"cell": {"a": 7.416, "b": 5.567, "c": 10.374, "beta": 103.52}, "sites": [["C", "4e", 0.1538, 0.2107, 0.1417], ["C", "4e", 0.2458, 0.0159, 0.4921], ["C", "4e", 0.3348, 0.6288, 0.091], ["C", "4e", 0.3437, 0.5619, 0.2248], ["H", "4e", 0.0894, 0.1708, 0.9416], ["H", "4e", 0.2372, 0.5223, 0.8886], ["H", "4e", 0.4043, 0.7099, 0.5707], ["O", "4e", 0.0725, 0.0338, 0.168], ["O", "4e", 0.2436, 0.1477, 0.7415], ["O", "4e", 0.4234, 0.6586, 0.3264], ["N", "4e", 0.1596, 0.2211, 0.5169]], "relaxed_in": "r²SCAN+rVV10", "starting_structure": "a measured one from the Crystallography Open Database"}, "values": {"r²SCAN_gap_without_the_coupling_eV": 3.37, "r²SCAN_gap_with_the_coupling_eV": 3.37, "valence_top_at": "zone-boundary point k = (0.5, 0, 0)", "conduction_bottom_at": "Γ", "valence_spin_splitting_meV": 0, "valence_spin_splitting_coefficient_α_eV_Å": 0, "conduction_spin_splitting_meV": 0, "conduction_spin_splitting_coefficient_α_eV_Å": 0}, "ground_state": {"method": "r²SCAN+rVV10", "program": "dft", "energy_above_hull_meV_per_atom": 186, "magnetic_order": "none"}, "notes_on_the_results": {"notes": ["Without the coupling, neither edge is a threefold level that lies clear of the other bands, so no split-off energy is given."]}, "run_times": {"this_property": ["r²SCAN single point (44 atoms, 24 k-points): 14 s on 4 vCPUs (Intel Xeon).", "r²SCAN single point (44 atoms, 96 k-points): 13 s on 16 vCPUs (Intel Xeon).", "r²SCAN single point with band energies, 3 runs (44 atoms, 24 k-points): from 7 s (bands at 10 k-points) to 12 s (bands at 30 k-points) on 16 vCPUs, summing to 27 s.", "r²SCAN+SOC single point with band energies (44 atoms, 24 k-points, with a search for the band edges over many further k-points): 28 s on 16 vCPUs (Intel Xeon).", "Together these used 19 vCPU-minutes."]}}